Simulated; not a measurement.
{"formula": "BaSr7Cu3Co5O24", "space_group": "Cm", "property": "relaxed structure and formation energy", "method": {"name": "r²SCAN+U (U = 2.3 eV on Co)", "program": "dft", "known_error": "On oxides and halides with a U in our tests, it missed measured formation enthalpies by 0.03 eV per atom and volumes by 1% on average. Its competing phases and elements may have used any of our builds. Put on one zero, their energies agreed within 0.13 meV per atom in nine of ten, but about one magnetic run in fifty ended in another state."}, "notes": ["A learned potential took the relaxation's first steps, and DFT finished it. No distortion of lower symmetry was looked for, except any that an order of spins or orbitals brings, so the crystal may be unstable against one.", "The hull is built from a list of measured and predicted phases of these elements, in the same method. Most of those were relaxed by a learned potential and then loosely by DFT, which in a few left the potential's cell as it was.", "The energies of the metals with a U, and of O₂, F₂ and Cl₂, each have a shift that is fitted to measured formation enthalpies.", "The states at the Fermi level are averaged over about 0.1 eV.", "A label such as Sr1 counts that element's sites, in the structure's order.", "r²SCAN binds monovalent Cu in oxides too weakly against divalent Cu and the metal, by about 0.1 eV for each Cu atom in our test against measurement. So it makes Cu₂O unstable against CuO and Cu, though the real one is stable.", "r²SCAN+U can choose the wrong magnetic order, or give one to a crystal that really has none."], "caution": "Some of these results are doubtful; see the notes after them.", "values": {"formation_energy_eV_per_atom": -1.764, "energy_above_hull_meV_per_atom": 108, "band_gap_eV": 0.0, "states_at_fermi_level_per_eV_per_atom": 0.46, "unenhanced_sommerfeld_coefficient_mJ_per_K2_per_mol_of_atoms": 1.08, "density_g_per_cm3": 5.88, "volume_Å3_per_atom": 11.43, "magnetic_order": "ferromagnetic", "kind_of_order_is_decided_in_this_method": false, "net_moment_μB_per_formula_unit": 15.36, "dimensions_of_bonding": 3, "is_polar": true, "nearest_neighbours_Å": {"Co–O": 1.79, "Cu–O": 1.9, "Sr–O": 2.63, "Ba–O": 2.75}, "neighbours": {"Ba": "12 O at 2.75 to 2.80 Å [BaO₁₂ cuboctahedron]", "Sr1, Sr2, Sr3 and Sr4": "12 O at 2.63 to 2.77 Å [SrO₁₂ cuboctahedron]", "Sr5": "12 O at 2.63 to 2.75 Å [SrO₁₂ cuboctahedron]", "Cu1 and Cu2": "6 O at 1.90 to 2.02 Å [CuO₆ octahedron]", "Co1 and Co2": "6 O at 1.79 to 1.97 Å [CoO₆ octahedron, uneven bonds]", "Co3 and Co4": "6 O at 1.81 to 2.06 Å [CoO₆ octahedron, uneven bonds]", "O1, O5 and O14": "1 Cu at 1.90 to 2.00 Å, 1 Co at 1.81 to 1.96 Å (Cu–O–Co 179 to 180°) and 4 Sr at 2.69 to 2.74 Å", "O2, O10 and O13": "1 Cu at 1.91 to 2.02 Å, 1 Co at 1.82 to 1.97 Å (Cu–O–Co 175 to 178°), 3 Sr at 2.63 to 2.74 Å and 1 Ba at 2.78 to 2.80 Å", "O3": "2 Co at 1.79 and 2.06 Å (179° apart), 3 Sr (1 at 2.72 and 2 at 2.75 Å) and 1 Ba at 2.77 Å", "O4": "2 Co at 1.79 and 2.02 Å (179° apart) and 4 Sr (1 at 2.74, 2 at 2.75 and 1 at 2.77 Å)", "O6 and O9": "2 Co at 1.87 to 2.02 Å (178° apart), 3 Sr at 2.70 to 2.76 Å and 1 Ba at 2.77 to 2.79 Å", "O7": "2 Cu at 1.93 and 1.95 Å (177° apart), 3 Sr (1 at 2.63, 1 at 2.68 and 1 at 2.69 Å) and 1 Ba at 2.75 Å", "O8 and O12": "2 Co at 1.85 to 1.99 Å (179° apart) and 4 Sr at 2.71 to 2.76 Å", "O11": "2 Cu at 1.92 and 1.94 Å (179° apart) and 4 Sr (1 at 2.66, 2 at 2.69 and 1 at 2.70 Å)"}, "shortest_distances_of_other_pairs_Å": {"Sr–Cu": 3.28, "Ba–Cu": 3.31, "Sr–Co": 3.32, "Ba–Co": 3.34, "Sr–Sr": 3.75, "Ba–Sr": 3.77, "Co–Co": 3.81, "Cu–Co": 3.81, "Cu–Cu": 3.86}, "lowest_mixture_of_other_formulas": [{"formula": "SrCu2O4", "space_group": "I4_1/a", "share_of_atoms": 0.263, "formation_energy_eV_per_atom": -1.552, "structure_is_by_analogy": true}, {"formula": "Sr6Co5O15", "space_group": "R3", "share_of_atoms": 0.236, "formation_energy_eV_per_atom": -2.112, "structure_is_from": "the Materials Project"}, {"formula": "SrO2", "space_group": "C2/c", "share_of_atoms": 0.194, "formation_energy_eV_per_atom": -2.196, "structure_is_from": "OQMD"}, {"formula": "SrCo3O6", "space_group": "C2", "share_of_atoms": 0.182, "formation_energy_eV_per_atom": -1.619, "structure_is_by_analogy": true}, {"formula": "BaCoO3", "space_group": "P6_3/mmc", "share_of_atoms": 0.125, "formation_energy_eV_per_atom": -1.956, "structure_is_from": "the Materials Project"}], "energy_above_that_mixture_meV_per_atom": 108}, "structure": {"cell": {"a": 10.92, "b": 10.944, "c": 7.651, "beta": 90.02}, "sites": [["Ba", "2a", 0.0002, 0, 0.002], ["Sr", "2a", 0.0009, 0, 0.4945], ["Sr", "2a", 0.4966, 0, 0.4935], ["Sr", "2a", 0.4974, 0, 1.0035], ["Sr", "4b", 0.2491, 0.2485, 1.004], ["Sr", "4b", 0.2489, 0.2486, 0.4948], ["Cu", "2a", 0.2494, 0, 0.249], ["Cu", "4b", 0.4987, 0.2496, 0.2494], ["Co", "2a", 0.2495, 0, 0.7475], ["Co", "2a", 0.7477, 0, 0.2494], ["Co", "2a", 0.7479, 0, 0.7469], ["Co", "4b", 0.4988, 0.2486, 0.7476], ["O", "2a", 0.2487, 0, 0.4971], ["O", "2a", 0.2567, 0, 0.9999], ["O", "2a", 0.7463, 0, 0.0157], ["O", "2a", 0.747, 0, 0.4829], ["O", "4b", 0.121, 0.3736, 0.2491], ["O", "4b", 0.1302, 0.123, 0.7462], ["O", "4b", 0.1261, 0.1286, 0.2536], ["O", "4b", 0.1285, 0.3795, 0.7485], ["O", "4b", 0.3667, 0.3774, 0.7442], ["O", "4b", 0.3723, 0.3698, 0.255], ["O", "4b", 0.3752, 0.1249, 0.2509], ["O", "4b", 0.3707, 0.1208, 0.746], ["O", "4b", 0.4982, 0.246, 0.9854], ["O", "4b", 0.4997, 0.2495, 0.5112]], "relaxed_in": "r²SCAN+U (U = 2.3 eV on Co)", "before_relaxation": {"source": "a calculated one from the Materials Project", "space_group": "Cm", "cell": {"a": 11.097, "b": 11.099, "c": 7.706, "beta": 90.05}, "sites": [["Ba", "2a", 0, 0, 0], ["Sr", "2a", 0.0008, 0, 0.4985], ["Sr", "2a", 0.497, 0, 0.4979], ["Sr", "2a", 0.4974, 0, 0.9995], ["Sr", "4b", 0.2491, 0.2485, 0.9995], ["Sr", "4b", 0.249, 0.2485, 0.4984], ["Cu", "2a", 0.2494, 0, 0.249], ["Cu", "4b", 0.4987, 0.2497, 0.2494], ["Co", "2a", 0.2502, 0, 0.7475], ["Co", "2a", 0.7467, 0, 0.2498], ["Co", "2a", 0.748, 0, 0.7476], ["Co", "4b", 0.4991, 0.2489, 0.7476], ["O", "2a", 0.2498, 0, 0.5079], ["O", "2a", 0.2534, 0, 0.9888], ["O", "2a", 0.7455, 0, 0.0104], ["O", "2a", 0.7475, 0, 0.4882], ["O", "4b", 0.1228, 0.3756, 0.2499], ["O", "4b", 0.1271, 0.1275, 0.745], ["O", "4b", 0.1275, 0.1289, 0.2557], ["O", "4b", 0.1283, 0.3799, 0.7478], ["O", "4b", 0.3665, 0.3774, 0.7445], ["O", "4b", 0.3714, 0.3727, 0.2539], ["O", "4b", 0.375, 0.1243, 0.2499], ["O", "4b", 0.3747, 0.1239, 0.7472], ["O", "4b", 0.4989, 0.2458, 0.9875], ["O", "4b", 0.4988, 0.2492, 0.5092]]}}, "notes_on_the_results": {"notes": ["Another state ties with parallel spins, which are shown by convention.", "Through its 12 O, Ba shares faces with 6 Sr, 3 Cu and 5 Co, and corners with 12 Sr. Through their 12 O, Sr1 and Sr4 each share faces with 2 Ba, 4 Sr, 3 Cu and 5 Co, and corners with 12 Sr. Through its 12 O, Sr2 shares faces with 6 Sr, 3 Cu and 5 Co, and corners with 12 Sr. Through their 12 O, Sr3 and Sr5 each share faces with 6 Sr, 3 Cu and 5 Co, and corners with 4 Ba and 8 Sr. Through its 6 O, Cu1 shares faces with 1 Ba and 7 Sr, and corners with 4 Cu (Cu–O–Cu 177 to 179°) and 2 Co. Through its 6 O, Cu2 shares faces with 1 Ba and 7 Sr, and corners with 2 Cu (Cu–O–Cu 177 to 179°) and 4 Co. Through their 6 O, Co1 and Co4 each share faces with 1 Ba and 7 Sr, and corners with 2 Cu and 4 Co (Co–O–Co 178 to 179°). Through its 6 O, Co2 shares faces with 1 Ba and 7 Sr, and corners with 4 Cu and 2 Co (Co–O–Co 179°). Through its 6 O, Co3 shares faces with 1 Ba and 7 Sr, and corners with 6 Co (Co–O–Co 178 to 179°).", "The formation energy is relative to bcc Ba, fcc Sr (ferromagnetic in r²SCAN, unlike the real metal; the moments lower that metal by about 8 meV per Sr atom), fcc Cu, Co's fitted energy and O₂'s fitted energy.", "The SrO₂ in the mixture lies 9 meV per atom below a measured form, which is in space group I4/mmm (COD 1010114).", "No other structure of this formula was found to lie lower.", "The magnetic order is undecided, since the lowest states are too close to rank with confidence.", "Occupations of the d shells' natural orbitals, out of 1 for each spin, with U = 2.3 eV on Co: Co1, majority 1.00 × 3, 0.82, 0.80 and minority 0.98, 0.43, 0.40, 0.28, 0.25; Co2, majority 1.00 × 3, 0.88, 0.77 and minority 0.99, 0.45, 0.30, 0.29 × 2; Co3, majority 1.00 × 3, 0.93, 0.80 and minority 0.96, 0.40, 0.33, 0.32, 0.22; Co4, majority 1.00 × 3, 0.93, 0.84 and minority 0.99, 0.46, 0.27, 0.26, 0.21.", "The electrons with a U may settle in several states, and this is the lowest that a search found in this cell.", "The crystal comes out as a metal with its U, which suits insulators: a U favours moments, and an order of charges or orbitals that would open a gap can be missed."]}, "run_times": {"relaxation_and_ground_state": ["The learned potential PET-OMat, first guess at the structure, which DFT may not use (40 atoms): 25 s on 4 vCPUs (AMD EPYC).", "r²SCAN+U single point, 9 runs (40 atoms, spin-polarised): from 47 s (18 k-points, light settings) to 8.4 min (24 k-points) on 16 vCPUs, summing to 24 min.", "r²SCAN+U search for the lowest filling of the orbitals (40 atoms, 8 k-points, spin-polarised, light settings): 14 min on 16 vCPUs (Intel Xeon).", "r²SCAN+U search for the lowest filling of the orbitals (40 atoms, 8 k-points, spin-polarised, light settings): 2.4 min on 4 vCPUs (Intel Xeon).", "r²SCAN+U single point, 57 runs: from 22 s (40 atoms, 18 k-points, spin-polarised, light settings) to 7.3 min (80 atoms, 100 k-points, spin-polarised) on 16 vCPUs, summing to 69 min.", "r²SCAN+U relaxation, 3 runs (spin-polarised): from 5.5 min (80 atoms, 48 k-points, 8 steps) to 9.6 min (40 atoms, 96 k-points, 9 steps) on 16 vCPUs (AMD EPYC), summing to 22 min.", "r²SCAN+U single point with band energies (40 atoms, 200 k-points, bands at 131 k-points, spin-polarised): 5.3 min on 16 vCPUs (AMD EPYC).", "Together these used 36 vCPU-hours."]}}